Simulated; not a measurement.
{"formula": "Mo2Mn4Zn3C3", "space_group": "C2/c", "property": "relaxed structure and formation energy", "method": {"name": "r²SCAN", "program": "dft", "known_error": "On magnetic metals in our tests, it missed measured formation enthalpies by 0.08 eV per atom and volumes by 2% on average. Its competing phases and elements may have used any of our builds. Put on one zero, their energies agreed within 0.13 meV per atom in nine of ten, but about one magnetic run in fifty ended in another state."}, "notes": ["A learned potential took the relaxation's first steps, and DFT finished it. No distortion of lower symmetry was looked for, except any that an order of spins or orbitals brings, so the crystal may be unstable against one.", "The hull is built from a list of measured and predicted phases of these elements, in the same method. Most of those were relaxed by a learned potential and then loosely by DFT, which in a few left the potential's cell as it was.", "In our tests the cohesive energies of 22 transition metals missed by 0.4 eV per atom on average, and a compound carries its elements' errors in proportion.", "The states at the Fermi level are averaged over about 0.1 eV.", "A label such as Mn1 counts that element's sites, in the structure's order.", "Our list of phases has no other structure of this formula, so none was compared.", "r²SCAN can give a metal moments that are too large, or that the real one lacks, and can choose the wrong order."], "structure": {"cell": {"a": 8.826, "b": 5.082, "c": 13.145, "beta": 102.99}, "sites": [["Mo", "8f", 0.0544, 0.0847, 0.9088], ["Mn", "8f", 0.1113, 0.4166, 0.0851], ["Mn", "8f", 0.222, 0.4157, 0.4149], ["Zn", "4e", 0, 0.5312, 0.25], ["Zn", "8f", 0.1927, 0.1095, 0.2499], ["C", "4c", 0.25, 0.25, 0], ["C", "8f", 0.0847, 0.2539, 0.5]], "relaxed_in": "r²SCAN", "before_relaxation": {"source": "a calculated one from the Open Quantum Materials Database", "space_group": "C2/c", "cell": {"a": 8.815, "b": 5.08, "c": 12.796, "beta": 103.18}, "sites": [["Mo", "8f", 0.0473, 0.0818, 0.8976], ["Mn", "8f", 0.1099, 0.4148, 0.0779], ["Mn", "8f", 0.2247, 0.4187, 0.422], ["Zn", "4e", 0, 0.4729, 0.25], ["Zn", "8f", 0.2221, 0.1391, 0.2505], ["C", "4c", 0.25, 0.25, 0], ["C", "8f", 0.0828, 0.2484, 0.5]]}}, "values": {"formation_energy_eV_per_atom": -0.074, "energy_above_hull_meV_per_atom": 54, "cohesive_energy_eV_per_atom": 4.36, "band_gap_eV": 0.0, "states_at_fermi_level_per_eV_per_atom": 0.14, "unenhanced_sommerfeld_coefficient_mJ_per_K2_per_mol_of_atoms": 0.33, "density_g_per_cm3": 7.44, "volume_Å3_per_atom": 11.97, "magnetic_order": "antiferromagnetic", "kind_of_order_is_decided_in_this_method": true, "net_moment_μB_per_formula_unit": 0.0, "dimensions_of_bonding": 3, "is_polar": false, "nearest_neighbours_Å": {"Mn–C": 2.0, "Mo–C": 2.05, "Mn–Zn": 2.63}, "neighbours": {"Mo": "3 C (1 at 2.05 and 2 at 2.08 Å), 3 Zn (2 at 2.82 and 1 at 2.83 Å), 8 Mn at 2.82 to 2.95 Å and 1 Mo at 2.91 Å", "Mn1 and Mn2": "3 C at 2.00 to 2.02 Å, 3 Zn at 2.63 to 2.64 Å, 5 Mn at 2.76 to 2.94 Å and 4 Mo at 2.82 to 2.95 Å", "Zn1 and Zn2": "4 Mn at 2.63 to 2.64 Å, 4 Zn at 2.73 to 2.74 Å and 2 Mo at 2.82 to 2.83 Å", "C1 and C2": "4 Mn at 2.00 to 2.02 Å and 2 Mo at 2.05 to 2.08 Å [CMn₄Mo₂ octahedron, angles 87 to 94°]"}, "lowest_mixture_of_other_formulas": [{"formula": "Mn3ZnC", "space_group": "Pm-3m", "share_of_atoms": 0.417, "formation_energy_eV_per_atom": -0.117, "structure_is_from": "the Materials Project"}, {"formula": "MoC", "space_group": "P-6m2", "share_of_atoms": 0.333, "formation_energy_eV_per_atom": -0.159, "structure_is_from": "the Materials Project"}, {"formula": "MnZn2", "space_group": "P6_3/mmc", "share_of_atoms": 0.25, "formation_energy_eV_per_atom": -0.105, "structure_is_by_analogy": true}], "energy_above_that_mixture_meV_per_atom": 54}, "notes_on_the_results": {"notes": ["Through its 3 C, Mo shares edges with 1 Mo and 2 Mn, and corners with 1 Mo (Mo–C–Mo 180°) and 8 Mn. Through its 3 C, each Mn shares edges with 1 Mo and 2 Mn, and corners with 4 Mo and 5 Mn (Mn–C–Mn 93 to 180°). That count leaves out Zn.", "The formation energy is relative to bcc Mo, antiferromagnetic δ-Mn (lower in r²SCAN than its usual form), hcp Zn and graphite.", "It has no gap, as the valence and conduction bands overlap, by at least 0.29 eV."]}, "run_times": {"relaxation_and_ground_state": ["The learned potential PET-OMat, first guess at the structure, which DFT may not use (24 atoms): 10 s on 4 vCPUs (AMD EPYC).", "r²SCAN single point (24 atoms, 36 k-points, spin-polarised): 26 s on 4 vCPUs (AMD EPYC).", "r²SCAN single point, 61 runs: from 15 s to 2.3 min (both of those: 24 atoms, 192 k-points, spin-polarised, light settings) on 16 vCPUs, summing to 65 min.", "r²SCAN relaxation, 5 runs: from 37 s (24 atoms, 144 k-points, 8 steps) to 2.0 min (48 atoms, 72 k-points, spin-polarised, 9 steps) on 16 vCPUs, summing to 7.4 min.", "r²SCAN single point with band energies, 3 runs (24 atoms, 300 k-points, spin-polarised): from 51 s (bands at 15 k-points) to 3.1 min (bands at 234 k-points) on 16 vCPUs, summing to 5.4 min.", "Together these used 21 vCPU-hours."]}}